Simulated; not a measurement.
{"formula": "SrTiO3", "space_group": "R-3c", "property": "point defect", "of": {"defect": "La on Sr's site"}, "method": {"name": "r²SCAN supercell at one k-point, searched from several starting structures in PBEsol, corrected for its size, and set against HSE06's band edges", "program": "VASP 6.6.1, with our DFT code for the band edges and the permittivity, and pydefect 0.10.1 for the correction", "known_error": "Twenty donors' levels were 0.15 eV from measured ones on average, but the seven deeper than 0.1 eV were 0.4 off and the worst 1.4; formation energies were 0.5 eV off for Schottky and Frenkel pairs, nearly all in halides, and a like calculation of neutral oxygen vacancies was 0.8 eV off."}, "notes": ["Charges from +1 to −1 were calculated, in a supercell of 60 atoms whose images lie 9.6 Å apart. There, at one mean-value k-point, away from Γ, VASP relaxed ten defect structures with PBEsol, and then, with r²SCAN, the best at each charge that the defect held. A relaxation stops, often at its first step in the second functional, once it is predicted to gain under 4 meV more in the first or 8 meV in the second, and that gain is counted. One that runs out of steps may have up to 50 meV left. The size correction (after Kumagai and Oba) uses a static permittivity taken as over 200. In our DFT code's perturbation theory with r²SCAN a polar vibration is imaginary, at 92i cm⁻¹, so the crystal has no static permittivity of its own, and that vibration is taken as real and very soft.", "Only the nearest neighbours are listed, so longer bonds may be left out. In such a compound of Ti, HSE06's gap may be too wide as well as too narrow, and the levels' depths err with it. The edges' error also passes into the formation energies of charged states, and of those with a shallow or localised carrier.", "The remaining notes are on the crystal's structure and ground state.", "The gap in r²SCAN is typically 20 to 30% too narrow, by our tests."], "caution": "Some of these results are doubtful; see the notes after them.", "values": {"host_band_gap_eV": 3.4, "stable_charges": [1, 0], "transition_levels": [{"charges": "+1/0", "above_valence_band_eV": 3.4, "below_conduction_band_eV": 0.0, "kind": "shallow donor"}], "formation_energy_with_fermi_level_at_valence_band_top_eV": {"+1": -3.27, "0": 0.14}, "formation_energy_with_fermi_level_in_mid_gap_eV": -1.56, "growth_for_these_energies": {"favours_the_defect": "most", "chemical_potentials_from_elements_at_0_K_eV": {"La": -1.89, "Sr": -0.82}, "in_equilibrium_with": ["solid Sr₉LaTi₁₀O₃₀ from the Materials Project"]}}, "structure": {"cell": {"a": 5.526, "c": 13.518}, "sites": [["Sr", "6a", 0, 0, 0.25], ["Ti", "6b", 0, 0, 0], ["O", "18e", 0.4815, 0, 0.25]], "relaxed_in": "r²SCAN", "starting_structure": "a calculated one from the Open Quantum Materials Database"}, "ground_state": {"method": "r²SCAN", "program": "our DFT code", "energy_above_hull_meV_per_atom": 0, "magnetic_order": "none"}, "notes_on_the_results": {"notes": ["By its imaginary polar vibration the perfect crystal would distort at 0 K, and these numbers are for the undistorted form.", "Aligned by the mean electrostatic potential, HSE06's valence-band top lies 0.70 eV below r²SCAN's, and its conduction-band bottom 0.40 eV above r²SCAN's, whose gap is 2.31 eV with the supercell's settings. Unless it is said below, a deep level stays put while those edges move, so its depth changes by that edge's shift.", "The level (+1/0) is shallow: no deeper state of its electron was found by a search that began in PBEsol, and a hydrogen-like model with a calculated band mass of 0.86 free-electron masses binds it by under 0.01 eV.", "At a charge of +1, it has 12 O at 2.55 to 2.87 Å, where Sr had 12 O at 2.66 to 2.87 Å.", "Where La has a partly filled d or f shell, its levels are less sure, since r²SCAN misplaces such a shell. At a charge of −1 the extra electrons spread widely from each of the search's usual starting structures that settled in PBEsol, whose conduction band lies too low. So four distorted starting structures were relaxed again at a k-point where that band lies 0.13 eV higher. None gave a settled structure with those electrons localised in the gap. A DX centre isn't ruled out.", "O₂ is taken as no richer than at 1000 K and 1 bar, and all else is at 0 K. With the Fermi level less than 3.27 eV above the valence-band top its energy is below zero, so it would form until it had pushed the Fermi level back."]}, "run_times": {"this_property": ["Our DFT code, r²SCAN single point, 2 runs (10 atoms): 6 s (4×4×4 k-mesh) and 6 s (7×7×7 k-mesh) on 4 vCPUs (AMD EPYC).", "Our DFT code, HSE06 single point (10 atoms, 4×4×4 k-mesh): 10 s on 16 vCPUs (AMD EPYC).", "Our DFT code, r²SCAN single point with band energies (10 atoms, 243 k-points, bands at 4 k-points): 7 s on 4 vCPUs (AMD EPYC).", "Our DFT code, r²SCAN DFPT Γ-point phonons, permittivity and Born charges with their ground state (10 atoms, 5×5×5 k-mesh, further k-points of its own for the field's response): 19 s on 16 vCPUs (AMD EPYC).", "pydefect, finite-size charge corrections, 10 runs: 2 to 3 s each on 4 vCPUs, summing to 22 s.", "Its runs, timed or not, include those on the perfect crystal, and any on an element, but not those behind its hull of competing phases."]}}